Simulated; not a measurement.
{"formula": "Sr12Au6In", "space_group": "Im-3", "property": "optical response and colour of a metal", "method": {"name": "r²SCAN", "program": "dft", "known_error": "In our tests on 21 metals, its reflectance near 633 nm missed the measured one by 4 percentage points in the median, but by 19 to 28 in copper, TiN and AuAl₂, and in an earlier test by 38 in VN."}, "notes": ["The spectrum is that of independent particles, without local fields or spin–orbit coupling. The free electrons' damping isn't calculated, but taken as 0.1 eV. The transitions between bands are smeared by 0.1 eV, and their lifetimes, which would smooth peaks and dips, are left out.", "A reflectance is a flat surface's at normal incidence, and the colour is that of its mirror reflection in daylight. They and ε are means over polarisations. The film is free-standing and has that mean ε, and the sunlight is AM1.5G. The sphere is far smaller than the wavelength, and a value for a range is a mean over photon energy. The dip is the lowest clear local minimum from 390 to 750 nm, and its place is only rough.", "r²SCAN puts the filled d bands of Au too high, so any transitions from them begin too low, in a true metal by some tenths of an eV.", "The lowest plasmon is taken as the first energy at which ε₁ rises through zero with an ε₂ under 2, or under 5 if that zero is sharp. The strongest peak of energy loss can lie far higher. Over 8 eV ε₁ often grazes zero, so the plasmon can be many eV wide, and another zero could have counted. Its energy hasn't been tested against measurement."], "structure": {"cell": {"a": 11.135}, "sites": [["Sr", "24g", 0, 0.1778, 0.3025], ["Au", "12e", 0.1271, 0, 0.5], ["In", "2a", 0, 0, 0]], "relaxed_in": "r²SCAN", "starting_structure": "a calculated one from the Alexandria database"}, "values": {"unscreened_plasma_energy_of_free_electrons_eV": 1.73, "lowest_plasmon_eV": 8.26, "interband_onset_eV": null, "reflectance_percent": {"450 nm": 38, "550 nm": 59, "633 nm": 54, "650 nm": 52}, "permittivity_at_633_nm": {"ε1": -4.0, "ε2": 12}, "dip_in_reflectance": {"wavelength_nm": 430, "reflectance_percent": 35}, "interband_ε2": {"0.5 eV": 69, "0.75 eV": 40, "1 eV": 33, "1.25 eV": 15, "1.5 eV": 13, "2 eV": 12, "3 eV": 6.1, "5 eV": 2.9}, "plasmonic_quality_−ε1/ε2_at_633_nm": 0.33, "colour_CIELAB": {"L*": 80, "a*": -9, "b*": 18, "C*": 20}, "sunlight_absorbed_by_an_opaque_piece_percent": 43, "daylight_through_a_10_nm_film_percent": 44, "absorption_of_a_small_sphere_in_water_um2_per_um3": {"400 to 700 nm": 37, "700 to 1350 nm": 9.2}, "mean_interband_ε2_from_800_to_2500_nm": 31}, "ground_state": {"method": "r²SCAN", "program": "dft", "energy_above_hull_meV_per_atom": 58, "magnetic_order": "none"}, "notes_on_the_results": {"notes": ["The mean ε₁ first rises through zero at 0.21 eV, but with an ε₂ of 145 that is too damped to count as a plasmon. The lowest zero that is sharp, or has little loss, is the plasmon at 8.26 eV.", "Up to 8 eV, the mean ε₂ of the transitions between bands has local peaks of 6.3 at 3.1 eV, 3.5 at 4.6 eV and 3.4 at 5.9 eV. It is already over 1 at 0.3 eV, the lowest energy that is looked at, so no onset is given. A clear window, in which it stays under 1 just above the plasmon, is looked for only where the plasmon lies under 5 eV.", "Between 0.5 and 5 eV, a small sphere of it in water absorbs with its most prominent peak at 3.68 eV, where its cross-section for each volume is 129 μm² per μm³ and ε is −2.4 + 2.6i. The sphere's plasmon needs ε₁ near −3.5 and a small ε₂."]}, "run_times": {"this_property": ["r²SCAN single point with independent-particle optics (19 atoms, 5×5×5 k-mesh, 365 bands, k·p interpolation between the k-points): 2.0 min on 4 vCPUs (AMD EPYC)."]}}